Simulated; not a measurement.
{"formula": "CrSnSe4", "space_group": "C2/m", "property": "magnetic moments under pressure", "method": {"name": "r²SCAN+rVV10, from cells of slightly less and more volume with the shape and atoms relaxed, at 0 K", "program": "dft", "known_error": "In our tests of r²SCAN on three strongly magnetic metals, the net moment's fall with pressure was within 12% of the measured one in two of them, but three times too small in YFe₂, and in 29 crystals whose d ln m/d ln V was 1 or more, another meta-GGA found no magnetic order in half, and typically differed by a factor of two in the rest."}, "notes": ["Its molecules, chains or layers are only weakly bound to one another, so the modulus, and any slope per GPa, is rough.", "The values leave out spin–orbit coupling.", "The remaining notes are on the crystal's structure and ground state.", "Without a U, r²SCAN+rVV10 can turn an insulating sulfide or selenide with moments into a metal, as r²SCAN did GaV₄S₈ in our tests, though most such metals had no gap in HSE06 either.", "r²SCAN+rVV10 can give a metal moments that are too large, or that the real one lacks, and can choose the wrong order."], "structure": {"cell": {"a": 11.933, "b": 3.651, "c": 6.566, "beta": 101.39}, "sites": [["Cr", "2a", 0, 0, 0], ["Sn", "2d", 0, 0.5, 0.5], ["Se", "4i", 0.13, 0, 0.3519], ["Se", "4i", 0.3775, 0, 0.1107]], "relaxed_in": "r²SCAN+rVV10", "starting_structure": "a calculated one from the Alexandria database"}, "values": {"log_moment_slope_with_log_volume": 0.45, "hydrostatic_bulk_modulus_GPa": 37.3}, "ground_state": {"method": "r²SCAN+rVV10", "program": "dft", "energy_above_hull_meV_per_atom": 64, "magnetic_order": "antiferromagnetic"}, "notes_on_the_results": {"notes": ["With 2% less and more volume (steps of 0.02 in ln V), and the shape and atoms relaxed, in the same magnetic order, the pressure changes by +0.82 and −0.68 GPa, which is a bulk modulus of 37.3 GPa. Each 1% of volume changes a by 0.66%, b by 0.15% and c by 0.17%, and the angles too.", "The integral of the spin density's size, which is 0.65 μB per atom, changes by −0.91% when squeezed and by +0.89% when stretched, so d ln m/d ln V is 0.45."]}, "run_times": {"this_property": ["r²SCAN+rVV10 relaxation in a fixed cell, 9 runs (12 atoms, 405 k-points, spin-polarised): from 42 s to 2.9 min (both of those: 3 steps) on 16 vCPUs, summing to 16 min."]}}